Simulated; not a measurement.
{"formula": "Cu3CdTi4O12", "space_group": "Im-3", "property": "magnetic order and moments", "units": {"net spin moment": "μB per formula unit", "spin moment of Cu": "μB"}, "notes": ["An atom's calculated moment is the spin within a sphere whose radius is about 0.4 of its shortest bond. That isn't what is measured: in an ionic crystal it leaves out part of the ion's spin, a tenth in one test. So no difference from a measured moment is worked out.", "The measured volume is a single paper's, mostly at room temperature, and other papers' can differ from it by 1 or 2%.", "A ground state's magnetic order is among collinear orders.", "A ground state's net spin moment is of the spins alone.", "A ground state's spin moment of Cu is of the spin within an atomic sphere.", "A hybrid's magnetic order is among a few collinear orders from r²SCAN's search.", "The starting structure is a measured one from the Crystallography Open Database, with 20 atoms in the primitive cell.", "Each ground state has the lowest of a few collinear magnetic orders, which needn't be the real crystal's.", "A method without structure_from relaxed the crystal itself. Its time sums all of its runs on this crystal, with any search of magnetic orders. A method with structure_from starts from that ground state, whose runs its time leaves out, and so does one with relaxed_again_from, which then relaxes the crystal by its own method. Runs on elements and free atoms, which many crystals share, are mostly left out too. Machines differ, so like runs' times can differ severalfold. K-points are counted before symmetry."], "calculated": {"the local density approximation": [{"method": "LDA", "program": "dft", "qualified_as": {"net spin moment": "in its own antiferromagnetic order"}, "values": {"magnetic order": "antiferromagnetic", "net spin moment": 0.0, "spin moment of Cu": 0.49}, "volume_above_measured_percent": -4.0, "vCPU_hours": 0.66, "longest_run": "LDA single point (40 atoms, 54 k-points, spin-polarised, light settings): 36 s on 4 vCPUs (Intel Xeon)"}], "GGAs": [{"method": "BLYP", "program": "dft", "qualified_as": {"net spin moment": "in its own antiferromagnetic order"}, "values": {"magnetic order": "antiferromagnetic", "net spin moment": 0.0, "spin moment of Cu": 0.55}, "volume_above_measured_percent": 5.6, "vCPU_hours": 0.79, "longest_run": "BLYP single point (40 atoms, 54 k-points, spin-polarised, light settings): 38 s on 4 vCPUs (Intel Xeon)"}, {"method": "PBE", "program": "dft", "qualified_as": {"net spin moment": "in its own antiferromagnetic order"}, "values": {"magnetic order": "antiferromagnetic", "net spin moment": 0.0, "spin moment of Cu": 0.55}, "volume_above_measured_percent": 2.6, "vCPU_hours": 1.3, "longest_run": "PBE single point with band energies (40 atoms, 256 k-points, bands at 34 k-points, spin-polarised): 1.8 min on 16 vCPUs (Intel Xeon)"}, {"method": "PBEsol", "program": "dft", "qualified_as": {"net spin moment": "in its own antiferromagnetic order"}, "values": {"magnetic order": "antiferromagnetic", "net spin moment": 0.0, "spin moment of Cu": 0.53}, "volume_above_measured_percent": -1.1, "vCPU_hours": 0.91, "longest_run": "PBEsol single point with band energies (40 atoms, 256 k-points, bands at 7 k-points, spin-polarised): 40 s on 16 vCPUs (AMD EPYC)"}, {"method": "revPBE", "program": "dft", "qualified_as": {"net spin moment": "in its own antiferromagnetic order"}, "values": {"magnetic order": "antiferromagnetic", "net spin moment": 0.0, "spin moment of Cu": 0.56}, "volume_above_measured_percent": 4.6, "vCPU_hours": 0.61, "longest_run": "revPBE single point (40 atoms, 32 k-points, spin-polarised, light settings): 65 s on 4 vCPUs (Intel Xeon)"}, {"method": "RPBE", "program": "dft", "qualified_as": {"net spin moment": "in its own antiferromagnetic order"}, "values": {"magnetic order": "antiferromagnetic", "net spin moment": 0.0, "spin moment of Cu": 0.56}, "volume_above_measured_percent": 5.3, "vCPU_hours": 0.76, "longest_run": "RPBE single point (40 atoms, 32 k-points, spin-polarised, light settings): 57 s on 4 vCPUs (Intel Xeon)"}], "GGAs with dispersion forces": [{"method": "PBE+D3", "program": "dft", "qualified_as": {"net spin moment": "in its own antiferromagnetic order"}, "values": {"magnetic order": "antiferromagnetic", "net spin moment": 0.0, "spin moment of Cu": 0.55}, "volume_above_measured_percent": 0.5, "vCPU_hours": 1.0, "longest_run": "PBE+D3 single point with band energies (40 atoms, 256 k-points, bands at 32 k-points, spin-polarised): 78 s on 16 vCPUs (Intel Xeon)"}, {"method": "revPBE+D3", "program": "dft", "qualified_as": {"net spin moment": "in its own antiferromagnetic order"}, "values": {"magnetic order": "antiferromagnetic", "net spin moment": 0.0, "spin moment of Cu": 0.55}, "volume_above_measured_percent": 0.5, "vCPU_hours": 0.65, "longest_run": "revPBE+D3 single point (40 atoms, 32 k-points, spin-polarised, light settings): 50 s on 4 vCPUs (Intel Xeon)"}], "meta-GGAs": [{"method": "r²SCAN", "program": "dft", "qualified_as": {"net spin moment": "in its own antiferromagnetic order"}, "values": {"magnetic order": "antiferromagnetic", "net spin moment": 0.0, "spin moment of Cu": 0.64}, "volume_above_measured_percent": -0.2, "vCPU_hours": 0.56, "longest_run": "r²SCAN single point (40 atoms, 32 k-points, spin-polarised, light settings): 40 s on 4 vCPUs (Intel Xeon)"}, {"method": "r²SCAN+D3", "program": "dft", "qualified_as": {"net spin moment": "in its own antiferromagnetic order"}, "values": {"magnetic order": "antiferromagnetic", "net spin moment": 0.0, "spin moment of Cu": 0.64}, "volume_above_measured_percent": -1.1, "vCPU_hours": 0.47, "longest_run": "r²SCAN+D3 single point (20 atoms, 6×6×6 k-mesh, spin-polarised): 34 s on 4 vCPUs (Intel Xeon)"}, {"method": "r²SCAN+D4", "program": "dft", "qualified_as": {"net spin moment": "in its own antiferromagnetic order"}, "values": {"magnetic order": "antiferromagnetic", "net spin moment": 0.0, "spin moment of Cu": 0.64}, "volume_above_measured_percent": -0.9, "vCPU_hours": 0.49, "longest_run": "r²SCAN+D4 single point (40 atoms, 32 k-points, spin-polarised, light settings): 35 s on 4 vCPUs (Intel Xeon)"}, {"method": "r²SCAN+rVV10", "program": "dft", "qualified_as": {"net spin moment": "in its own antiferromagnetic order"}, "values": {"magnetic order": "antiferromagnetic", "net spin moment": 0.0, "spin moment of Cu": 0.64}, "volume_above_measured_percent": -0.9, "vCPU_hours": 0.54, "longest_run": "r²SCAN+rVV10 single point with band energies (40 atoms, 108 k-points, bands at 10 k-points, spin-polarised): 33 s on 16 vCPUs (AMD EPYC)"}], "functionals with a Hubbard U": [{"method": "r²SCAN+U", "program": "dft", "qualified_as": {"net spin moment": "in its own antiferromagnetic order"}, "values": {"magnetic order": "antiferromagnetic", "net spin moment": 0.0, "spin moment of Cu": 0.69}, "volume_above_measured_percent": 0.3, "vCPU_hours": 0.8, "longest_run": "r²SCAN+U single point with band energies (40 atoms, 108 k-points, bands at 17 k-points, spin-polarised): 58 s on 16 vCPUs (Intel Xeon)"}], "hybrid functionals": [{"method": "B3LYP", "program": "dft", "qualified_as": {"net spin moment": "in its own antiferromagnetic order"}, "values": {"magnetic order": "antiferromagnetic", "net spin moment": 0.0, "spin moment of Cu": 0.7}, "volume_above_measured_percent": 1.9, "vCPU_hours": 6.3, "longest_run": "B3LYP relaxation (40 atoms, 16 k-points, spin-polarised, 5 steps): 3.2 min on 32 vCPUs (AMD EPYC)"}, {"method": "HSE06", "program": "dft", "qualified_as": {"net spin moment": "in its own antiferromagnetic order"}, "values": {"magnetic order": "antiferromagnetic", "net spin moment": 0.0, "spin moment of Cu": 0.74}, "volume_above_measured_percent": -0.7, "vCPU_hours": 5.7, "longest_run": "HSE06 single point (40 atoms, 16 k-points, spin-polarised): 2.3 min on 32 vCPUs (AMD EPYC)"}, {"method": "HSE06+D3", "program": "dft", "qualified_as": {"net spin moment": "in its own antiferromagnetic order"}, "values": {"magnetic order": "antiferromagnetic", "net spin moment": 0.0, "spin moment of Cu": 0.73}, "volume_above_measured_percent": -2.9, "vCPU_hours": 6.0, "longest_run": "HSE06+D3 relaxation (40 atoms, 16 k-points, spin-polarised, 5 steps): 3.5 min on 32 vCPUs (Intel Xeon)"}, {"method": "HSEsol", "program": "dft", "qualified_as": {"net spin moment": "in its own antiferromagnetic order"}, "values": {"magnetic order": "antiferromagnetic", "net spin moment": 0.0, "spin moment of Cu": 0.72}, "volume_above_measured_percent": -3.1, "vCPU_hours": 10.0, "longest_run": "HSEsol relaxation (40 atoms, 16 k-points, spin-polarised, 4 steps): 4.5 min on 32 vCPUs (AMD EPYC)"}, {"method": "PBE0", "program": "dft", "qualified_as": {"net spin moment": "in its own antiferromagnetic order"}, "values": {"magnetic order": "antiferromagnetic", "net spin moment": 0.0, "spin moment of Cu": 0.74}, "volume_above_measured_percent": -0.8, "vCPU_hours": 6.7, "longest_run": "PBE0 relaxation (40 atoms, 16 k-points, spin-polarised, 5 steps): 4.8 min on 32 vCPUs (Intel Xeon)"}, {"method": "r²SCAN0", "program": "dft", "qualified_as": {"net spin moment": "in its own antiferromagnetic order"}, "values": {"magnetic order": "antiferromagnetic", "net spin moment": 0.0, "spin moment of Cu": 0.78}, "volume_above_measured_percent": -2.1, "vCPU_hours": 6.0, "longest_run": "r²SCAN0 single point (40 atoms, 16 k-points, spin-polarised): 4.3 min on 32 vCPUs (Intel Xeon)"}, {"method": "r²SCANh", "program": "dft", "qualified_as": {"net spin moment": "in its own antiferromagnetic order"}, "values": {"magnetic order": "antiferromagnetic", "net spin moment": 0.0, "spin moment of Cu": 0.7}, "volume_above_measured_percent": -1.1, "vCPU_hours": 5.7, "longest_run": "r²SCANh single point (40 atoms, 16 k-points, spin-polarised): 3.5 min on 32 vCPUs (Intel Xeon)"}]}, "notes_on_the_results": {"notes": ["The ground states with a U are in r²SCAN+U (U = 3 eV on Cu and 1.4 eV on Ti)."]}}